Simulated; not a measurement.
{"formula": "Ag3FeV2O8", "space_group": "C2/c", "property": "Bader charges", "method": {"name": "r²SCAN+U (U = 2.5 eV on Fe and 1 eV on V), with Bader's analysis of the density", "program": "our DFT code", "known_error": "In our tests on over 100 crystals, our DFT code's and VASP's mean charges of an element differed by 0.01 e in the median, and by about 0.3 e at most, in perchlorates, where our DFT code's match a calculation with all the electrons."}, "notes": ["Sites are numbered by element in the order of the structure's list, and are given only where an element's atoms differ by 0.05 e or more.", "A Bader charge is not an oxidation state: in a salt it's usually smaller, and in an alloy it also counts how the atoms share the space.", "Our own script averages the atoms' charges, and gives any maximum of the density on a bond between two like atoms of a non-metal or metalloid to those atoms.", "The remaining notes are on the crystal's structure and ground state.", "In our tests on oxides, the gap in r²SCAN with a U missed measured ones by 0.5 eV on average, and was about as often too wide as too narrow.", "r²SCAN+U can choose the wrong magnetic order, or give one to a crystal that really has none."], "values": {"mean_charges_e": {"Ag": 0.72, "Fe": 2.0, "V": 2.26, "O": -1.09}, "charges_of_unlike_sites_e": {"O1": -1.13, "O2": -1.07, "O3": -1.12, "O4": -1.03}, "mean_basin_volumes_Å3": {"Ag": 18.3, "Fe": 7.5, "V": 7.2, "O": 12.9}}, "structure": {"cell": {"a": 9.834, "b": 5.068, "c": 14.479, "beta": 95.15}, "sites": [["Ag", "4e", 0, 0.0375, 0.25], ["Ag", "8f", 0.1575, 0.444, 0.6484], ["Fe", "4a", 0, 0, 0], ["V", "8f", 0.1674, 0.4645, 0.8972], ["O", "8f", 0.0562, 0.1914, 0.8851], ["O", "8f", 0.1094, 0.3227, 0.4751], ["O", "8f", 0.1658, 0.1398, 0.0734], ["O", "8f", 0.1647, 0.3708, 0.2952]], "relaxed_in": "r²SCAN+U (U = 2.5 eV on Fe and 1 eV on V)", "starting_structure": "a measured one from the Crystallography Open Database"}, "ground_state": {"method": "r²SCAN+U", "program": "our DFT code", "energy_above_hull_meV_per_atom": 0, "magnetic_order": "antiferromagnetic"}, "run_times": {"this_property": ["Our DFT code, r²SCAN+U single point with Bader charges (56 atoms, 60 k-points, spin-polarised): 5.6 min on 16 vCPUs (AMD EPYC)."]}}